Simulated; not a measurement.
{"material": "amorphous SiO₂/largely crystalline HfO₂ with an oxide layer of 75% Yb and 25% Be", "family": "dipole layers between amorphous silica and largely crystalline hafnia", "design": {"dopant": "Be", "codopant": "Yb", "share": 75}, "added_cations_1e14_per_cm2": {"Be": 1.81, "Yb": 5.44}, "method": "Learned potentials made this structure. NEP89 quenched the two films, and PET-MAD relaxed them, and then, with every mass set to 25 u, melted the middle of the stack at 5000 K, held it at 3200 K for 4.5 ps, cooled it to 1400 K in 9 ps and then to 100 K, and relaxed it. r²SCAN in VASP at 420 eV (PAW, Γ point, dipole correction) then relaxed it for up to 12 steps, towards 0.12 eV/Å. Atoms tagged 0 stayed where the potentials put them, and those tagged 2 moved as one body. A threshold shift is the vacuum step of a blank, which is the same stack with a layer of HfO₂, less this stack's. The learned potential is poor for open 4f shells, so it melted Lu in place of Yb, and only the DFT relaxation tells the two apart. There Yb is trivalent, with its 4f electrons held in the core, so their levels are left out of the gap. Our DFT code has no PAW file of Eu, Gd or Yb with 4f in the core, so VASP calculated these cells. The undoped ones are our DFT code's.", "check_against_measurements": "This method missed its check: for six elements, differences between mean shifts were 0.32 V off, where 0.25 was allowed and predicting no change gives 0.44. That supports a large change's direction, and not its size. The other quantities are unchecked. No measured shift was compared for Be. No measured shift was compared for Yb.", "limits": "There is no silicon channel, gate metal or fixed charge, and the layer was put at the interface by hand. The potentials have no explicit long-range electrostatics. PET-MAD's energies favour large dipoles more than r²SCAN's do, so it probably exaggerates differences between layers. The slab's free faces can set its gap. The melt's height is fixed by an assumed volume for each oxide, which the added thickness mostly repeats.", "note": "This is one small glass. Its step scatters from glass to glass by 0.6 to 1.2 V, depending on the layer, so only the mean of many is a prediction. A state's shares are of its weight inside VASP's PAW spheres, and another division would give other shares.", "zero_of_the_shifts": "The blank only adds HfO₂ to HfO₂, which should shift nothing, yet its vacuum step lies 0.26 ± 0.05 V from that of the stack with no layer, for an unknown cause. So the zero of these shifts is unsure by about that much, and those from the blank were mostly more negative than the measured ones.", "threshold_shift_of_all_cells_V": {"mean": -0.31, "standard_error": 0.082, "cells": 125, "mean_from_the_stack_with_no_layer": -0.051}, "r2SCAN": {"vacuum_step_hafnia_less_silica_eV": -2.196, "slab_gap_eV": 3.727, "highest_filled_state_shares": {"Si": 0.01, "O": 0.99, "Hf": 0.0, "Yb": 0.0, "Be": 0.0}, "lowest_empty_state_shares": {"Si": 0.0, "O": 0.15, "Hf": 0.85, "Yb": 0.0, "Be": 0.0}, "threshold_shift_V": 0.114, "largest_force_left_eV_per_angstrom": 0.241, "dopants": {"Be": {"effective_coordination_number": 3.41, "oxygen_bond_angstrom": 1.575, "share_of_its_oxygens_on_Si": 0.86, "share_of_its_oxygens_on_Hf": 0.29}, "Yb": {"effective_coordination_number": 5.3, "oxygen_bond_angstrom": 2.185, "share_of_its_oxygens_on_Si": 0.39, "share_of_its_oxygens_on_Hf": 0.65}}, "Si_O_Si_bridges": 40, "oxygens_on_one_Si": 16, "O_O_bonds": 0}, "structure_from_the_learned_potentials": {"cell_angstrom": [10.5, 10.5, 29.0], "elements": "Si Si Si O O Si O Si O O O O O Si O Si O Si O O O Si O O Si O O O O O Si Si Si O Si Si O Si O O O O Si O Si O O O O O Si Si O O O Si Si O O O Si O O Si O O O O O O O O Hf O O O Hf O O O O O O O O O O O Hf Hf O O O O Hf O Hf Hf Hf Hf Hf O O O O Hf O Hf O Hf Hf O O O O Hf O O Hf O Hf Hf Hf O O Hf Hf O Hf Hf O O O O Hf O O O O O O O O O Yb Be O O Yb Be O Yb O O O O Yb O O O Yb Yb O", "tags": "1000001001111010101000100000111111001100000110100011111111101111011010001222122122122221111112211121212112121222112111222112211122122121112212211111111111111111111", "positions_angstrom": [[4.386, 0.956, 14.666], [4.351, 6.326, 8.933], [2.448, 8.462, 8.084], [2.838, 4.144, 6.244], [7.627, 9.33, 5.386], [5.653, 1.527, 7.833], [5.032, 0.862, 9.184], [7.677, 0.293, 6.08], [6.146, 0.677, 6.514], [2.808, 9.765, 17.919], [1.977, 8.047, 14.01], [3.05, 5.803, 10.041], [5.0, 10.024, 14.234], [7.079, 5.138, 6.186], [8.465, 10.057, 11.76], [1.261, 4.443, 6.494], [7.978, 5.712, 14.808], [0.442, 7.311, 6.434], [7.487, 10.165, 14.043], [1.574, 8.473, 6.7], [0.241, 3.421, 5.692], [9.214, 2.897, 6.009], [6.613, 5.763, 11.831], [8.537, 1.519, 5.35], [8.112, 7.9, 6.016], [5.745, 7.101, 8.774], [7.882, 7.853, 7.637], [10.353, 6.924, 7.885], [1.11, 4.222, 11.126], [7.854, 3.091, 14.8], [0.039, 7.62, 9.334], [9.559, 10.214, 10.564], [6.566, 6.979, 12.793], [0.432, 6.306, 10.171], [7.291, 6.694, 8.626], [4.309, 4.074, 6.922], [8.077, 7.705, 13.268], [7.542, 9.224, 12.752], [3.362, 9.729, 8.432], [4.557, 2.524, 7.234], [8.149, 4.062, 5.624], [8.451, 0.153, 7.498], [8.473, 1.536, 8.367], [9.528, 8.79, 9.822], [3.577, 0.316, 9.582], [7.405, 5.312, 7.778], [1.419, 8.484, 9.312], [3.285, 7.091, 7.998], [7.002, 2.208, 8.436], [9.685, 7.836, 5.582], [1.934, 0.754, 11.215], [10.436, 4.83, 12.171], [8.119, 6.626, 9.946], [5.002, 1.056, 16.217], [0.408, 6.204, 12.938], [8.887, 4.356, 14.735], [1.624, 1.516, 14.084], [9.095, 1.041, 9.772], [2.81, 0.607, 14.725], [4.376, 4.826, 8.357], [0.915, 6.9, 14.336], [6.162, 8.508, 12.194], [1.976, 1.692, 12.509], [1.509, 5.125, 9.762], [0.984, 4.418, 8.113], [2.352, 1.423, 9.757], [0.502, 0.018, 11.213], [9.368, 2.627, 7.607], [7.716, 8.038, 15.979], [7.318, 6.586, 5.452], [1.026, 5.926, 5.856], [5.529, 4.662, 5.996], [1.321, 9.853, 19.441], [3.864, 6.392, 21.828], [6.351, 1.146, 23.587], [3.864, 9.892, 21.83], [6.66, 2.878, 19.521], [6.394, 6.393, 21.63], [1.147, 6.388, 21.651], [7.841, 4.652, 19.822], [6.35, 4.644, 23.584], [3.552, 1.138, 23.648], [5.322, 4.674, 19.951], [8.791, 8.14, 23.65], [1.106, 4.639, 23.607], [6.351, 8.149, 23.58], [9.121, 2.885, 21.836], [10.348, 9.932, 17.954], [6.669, 9.823, 19.639], [3.999, 8.167, 18.316], [5.301, 8.143, 20.018], [8.011, 2.955, 17.92], [0.224, 0.826, 14.347], [6.393, 9.899, 21.626], [2.403, 6.389, 23.231], [5.104, 4.849, 16.242], [1.431, 6.431, 19.54], [9.244, 4.581, 18.294], [10.238, 1.137, 22.13], [6.276, 6.482, 16.157], [7.644, 9.89, 23.215], [0.062, 8.083, 19.889], [1.148, 9.89, 21.65], [2.664, 3.428, 17.58], [0.003, 4.585, 19.982], [2.403, 2.888, 23.23], [7.901, 6.035, 17.668], [10.236, 4.637, 22.133], [0.147, 2.879, 17.929], [7.644, 6.39, 23.217], [2.403, 9.89, 23.231], [9.12, 9.888, 21.834], [7.824, 8.227, 19.167], [2.563, 8.154, 19.803], [6.396, 2.888, 21.628], [1.449, 2.954, 19.553], [9.036, 4.741, 11.464], [10.465, 1.171, 19.962], [7.644, 2.886, 23.217], [3.551, 8.139, 23.647], [4.982, 4.642, 22.111], [1.307, 4.153, 16.217], [6.82, 6.415, 19.557], [1.148, 2.884, 21.648], [3.866, 2.891, 21.832], [9.328, 1.221, 18.174], [4.101, 4.762, 18.283], [2.603, 4.643, 19.789], [4.981, 8.143, 22.109], [4.984, 1.142, 22.11], [5.324, 1.133, 19.988], [1.107, 8.141, 23.608], [8.79, 4.636, 23.648], [2.91, 6.431, 17.976], [10.237, 8.14, 22.133], [4.948, 2.325, 14.106], [2.446, 1.23, 19.554], [0.156, 6.136, 17.942], [1.108, 1.141, 23.608], [8.794, 1.136, 23.649], [9.752, 4.343, 16.126], [9.121, 6.389, 21.838], [3.55, 4.641, 23.646], [5.454, 6.506, 18.104], [8.78, 1.176, 14.602], [8.625, 7.276, 14.788], [4.821, 8.034, 16.197], [1.746, 2.931, 14.839], [3.97, 8.239, 14.223], [7.931, 5.599, 11.033], [9.999, 3.974, 13.596], [6.419, 9.774, 15.995], [1.696, 5.784, 15.261], [5.282, 2.951, 18.056], [3.277, 10.246, 11.117], [5.607, 6.799, 14.091], [5.96, 3.003, 15.861], [5.526, 9.785, 18.03], [8.195, 0.574, 16.525], [10.112, 7.438, 15.207], [4.071, 1.048, 18.205], [9.423, 7.912, 17.591], [7.814, 0.977, 19.47]]}, "structure_after_r2SCAN": {"cell_angstrom": [10.5, 10.5, 29.0], "elements": "Si Si Si O O Si O Si O O O O O Si O Si O Si O O O Si O O Si O O O O O Si Si Si O Si Si O Si O O O O Si O Si O O O O O Si Si O O O Si Si O O O Si O O Si O O O O O O O O Hf O O O Hf O O O O O O O O O O O Hf Hf O O O O Hf O Hf Hf Hf Hf Hf O O O O Hf O Hf O Hf Hf O O O O Hf O O Hf O Hf Hf Hf O O Hf Hf O Hf Hf O O O O Hf O O O O O O O O O Yb Be O O Yb Be O Yb O O O O Yb O O O Yb Yb O", "tags": "1000001001111010101000100000111111001100000110100011111111101111011010001222122122122221111112211121212112121222112111222112211122122121112212211111111111111111111", "positions_angstrom": [[4.702, 0.508, 14.568], [4.351, 6.326, 8.933], [2.448, 8.462, 8.084], [2.838, 4.144, 6.244], [7.627, 9.33, 5.386], [5.653, 1.527, 7.833], [5.064, 0.839, 9.178], [7.677, 0.293, 6.08], [6.146, 0.677, 6.514], [3.312, 9.342, 17.91], [2.158, 7.901, 13.838], [3.072, 5.807, 10.037], [5.123, 9.46, 14.32], [7.079, 5.138, 6.186], [8.682, 10.002, 11.894], [1.261, 4.443, 6.494], [8.352, 5.4, 14.795], [0.442, 7.311, 6.434], [7.663, 9.85, 14.09], [1.574, 8.473, 6.7], [0.241, 3.421, 5.692], [9.214, 2.897, 6.009], [6.793, 5.505, 11.851], [8.537, 1.519, 5.35], [8.112, 7.9, 6.016], [5.745, 7.101, 8.774], [7.882, 7.853, 7.637], [10.353, 6.924, 7.885], [1.228, 4.092, 11.01], [8.211, 2.796, 14.908], [0.059, 7.582, 9.35], [9.628, 10.207, 10.566], [6.82, 6.749, 12.779], [0.472, 6.261, 10.168], [7.291, 6.694, 8.626], [4.309, 4.074, 6.922], [8.353, 7.464, 13.259], [7.78, 8.988, 12.748], [3.362, 9.729, 8.432], [4.557, 2.524, 7.234], [8.149, 4.062, 5.624], [8.451, 0.153, 7.498], [8.473, 1.536, 8.367], [9.556, 8.762, 9.86], [3.604, 0.319, 9.572], [7.405, 5.312, 7.778], [1.428, 8.462, 9.318], [3.285, 7.091, 7.998], [7.002, 2.208, 8.436], [9.685, 7.836, 5.582], [2.006, 0.792, 11.22], [10.586, 4.583, 12.114], [8.136, 6.558, 9.941], [5.3, 0.668, 16.137], [0.609, 5.88, 12.983], [9.263, 4.037, 14.726], [1.912, 1.495, 14.138], [9.065, 1.006, 9.787], [3.102, 0.5, 14.602], [4.376, 4.826, 8.357], [1.207, 6.692, 14.26], [6.462, 8.256, 12.12], [2.041, 1.703, 12.532], [1.549, 5.094, 9.712], [0.984, 4.418, 8.113], [2.403, 1.455, 9.75], [0.568, 0.069, 11.181], [9.368, 2.627, 7.607], [8.076, 7.69, 15.998], [7.318, 6.586, 5.452], [1.026, 5.926, 5.856], [5.529, 4.662, 5.996], [1.821, 9.469, 19.377], [4.458, 5.998, 21.773], [6.945, 0.751, 23.532], [4.458, 9.497, 21.774], [7.187, 2.486, 19.468], [6.987, 5.998, 21.575], [1.74, 5.994, 21.596], [8.382, 4.269, 19.796], [6.944, 4.249, 23.529], [4.146, 0.744, 23.593], [5.879, 4.238, 19.924], [9.385, 7.746, 23.595], [1.7, 4.244, 23.552], [6.945, 7.754, 23.525], [9.714, 2.491, 21.78], [10.839, 9.532, 17.909], [7.222, 9.442, 19.595], [4.528, 7.764, 18.352], [5.869, 7.748, 19.988], [8.542, 2.578, 17.923], [0.545, 0.806, 14.59], [6.987, 9.505, 21.571], [2.997, 5.995, 23.176], [5.513, 4.491, 16.196], [1.975, 6.026, 19.503], [9.748, 4.181, 18.274], [10.832, 0.742, 22.075], [6.712, 6.105, 16.151], [8.238, 9.496, 23.16], [0.604, 7.655, 19.804], [1.742, 9.496, 21.594], [3.114, 3.15, 17.549], [0.551, 4.221, 19.938], [2.996, 2.493, 23.175], [8.453, 5.669, 17.654], [10.829, 4.242, 22.078], [0.624, 2.53, 17.882], [8.238, 5.995, 23.162], [2.996, 9.495, 23.176], [9.714, 9.494, 21.778], [8.35, 7.846, 19.114], [3.09, 7.748, 19.796], [6.989, 2.494, 21.572], [1.957, 2.572, 19.473], [9.188, 4.617, 11.405], [11.002, 0.778, 19.886], [8.237, 2.492, 23.161], [4.145, 7.745, 23.592], [5.576, 4.247, 22.056], [1.787, 4.139, 16.288], [7.379, 6.031, 19.516], [1.742, 2.489, 21.593], [4.46, 2.496, 21.776], [9.832, 0.838, 18.048], [4.622, 4.355, 18.291], [3.152, 4.249, 19.792], [5.575, 7.749, 22.054], [5.577, 0.747, 22.055], [5.892, 0.76, 19.954], [1.701, 7.746, 23.552], [9.384, 4.242, 23.593], [3.431, 6.026, 17.955], [10.83, 7.745, 22.078], [5.474, 1.761, 13.94], [2.956, 0.856, 19.482], [0.752, 5.671, 17.832], [1.701, 0.747, 23.552], [9.387, 0.742, 23.594], [10.243, 4.075, 16.035], [9.715, 5.994, 21.783], [4.144, 4.246, 23.59], [5.973, 6.067, 18.115], [9.053, 0.886, 14.478], [8.947, 6.979, 14.764], [5.234, 7.606, 16.318], [2.147, 2.908, 14.881], [4.101, 7.676, 14.479], [8.059, 5.438, 10.959], [10.192, 3.605, 13.455], [6.745, 9.385, 15.983], [2.212, 5.73, 15.186], [5.791, 2.553, 17.989], [3.324, 10.267, 11.111], [5.952, 6.551, 14.139], [6.25, 2.616, 15.734], [6.004, 9.423, 18.039], [8.598, 0.228, 16.465], [10.437, 7.144, 15.22], [4.59, 0.646, 18.191], [9.922, 7.506, 17.512], [8.362, 0.565, 19.377]]}, "run_times": ["melt and quench of 2 cells with the learned potential PET-MAD, 64 runs (163 atoms): 3,358 to 9,322 s each on 4 vCPUs (AMD EPYC).", "r²SCAN relaxation in VASP, 128 runs (163 atoms): 1,114 to 22,033 s each on 16 vCPUs (AMD EPYC, Intel Xeon).", "HSE06 single point in VASP, 4 runs (163 atoms): 1,211 to 2,397 s each on 16 vCPUs (AMD EPYC, Intel Xeon)."]}